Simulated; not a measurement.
{"formula": "Ag2CdGeSe4", "space_group": "I-42m", "property": "lattice thermal conductivity", "of": {"temperature_K": 300}, "method": {"name": "harmonic phonons by finite displacements in r²SCAN+rVV10", "program": "Our DFT code for the forces and phonopy 4.13 for the interpolation, with our own scripts for the force constants and sums", "known_error": "In our tests of r²SCAN, 11 of 136 crystals with a measured structure had an imaginary mode, and in 7 crystals whose lowest mode was at 20i to 73i cm⁻¹, VASP's lay within 9 cm⁻¹ of it."}, "notes": ["Wavevectors q are in the reciprocal axes of the conventional cell.", "The remaining notes are on the crystal's structure and ground state.", "r²SCAN+rVV10 puts Cu's and Ag's filled d levels too high, so such a compound's gap is typically 0.6 to 1.1 eV too narrow, and can close."], "caution": "Some of these results are doubtful; see the notes after them.", "values": {"conductivity_W_per_m_K": null}, "structure": {"cell": {"a": 5.856, "c": 12.126}, "sites": [["Ag", "4d", 0, 0.5, 0.25], ["Cd", "2a", 0, 0, 0], ["Ge", "2b", 0, 0, 0.5], ["Se", "8i", 0.2286, 0.2286, 0.3812]], "relaxed_in": "r²SCAN+rVV10", "starting_structure": "a calculated one, made by putting other elements into a structure from the Materials Project or the Crystallography Open Database and relaxing it with the learned potential PET-OMat"}, "ground_state": {"method": "r²SCAN+rVV10", "program": "our DFT code", "energy_above_hull_meV_per_atom": 21, "magnetic_order": "none"}, "notes_on_the_results": {"notes": ["No conductivity was calculated, since the Boltzmann equation needs every phonon to be real.", "With so small a gap the electrons are smeared by 0.15 eV, as a metal's are, which can put some of them across it.", "There are imaginary modes at 1 of the 4 wavevectors that were calculated. The lowest calculated mode is 12i cm⁻¹ at the zone-boundary point q = (0, 0, 1). It has 70% of its kinetic energy on Ag and 30% on Se. Ag moves furthest. So the crystal would probably distort at 0 K, unless zero-point motion prevents it. Heat can make such a structure stable, which harmonic phonons can't show."]}, "run_times": {"this_property": ["Our DFT code, r²SCAN+rVV10 single point (8 atoms, 512 k-points): 41 s on 4 vCPUs (AMD EPYC).", "Our DFT code, r²SCAN+rVV10 single point, 59 runs: from 25 s (8 atoms, 1,024 k-points) to 3.8 min (16 atoms, 512 k-points) on 16 vCPUs (AMD EPYC), summing to 1.9 h.", "phonopy, phonon spectrum and thermal properties from given force constants (8 atoms): 2 s on 4 vCPUs (Intel Xeon).", "phonopy, phonon density of states from given force constants (8 atoms): 2 s on 4 vCPUs (Intel Xeon).", "Together these used 30 vCPU-hours."]}}